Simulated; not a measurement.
{"material": "amorphous As₃₁Sb₁₅Si₁₃Te₄₁", "family": "chalcogenide glasses", "design": {"Ge": 0, "As": 31, "Sb": 15, "Si": 13, "Ga": 0, "chalcogens": {"Te": 100}}, "nominal_atomic_percent": {"As": 31, "Sb": 15, "Si": 13, "Te": 41.0}, "method": "One small cell of this glass, which a learned potential quenched from the melt. r²SCAN-D3 in the DFT code relaxed the atoms without spin, in a cell whose volume the potential had set, and HSE06 was run on the result. A gap lies between a cell's highest filled and lowest empty levels at Γ. The gap without tail states leaves about four orbitals per hundred atoms out of each band. The formation energy is from the elements' crystals, with no correction. The quench is many orders of magnitude faster than any real melt's, and the glass has no hydrogen or pores, so a deposited film may be denser or lighter. This composition may crystallise or unmix when it is really melted. In tests r²SCAN-D3 lowered the potential's resting cells by 20 to 75 meV/atom, so the potential's structures are approximate. No glass with Sb and without Ge was compared with measurements. In such selenides this potential has given Sb four Se at 2.72 Å, where measured Ge–Ga–Sb–Se glasses have three at 2.58 Å, so this network may be its artefact.", "check_against_measurements": "None of these values has been checked against measurements.", "atoms_in_the_cell": {"As": 24, "Sb": 12, "Si": 10, "Te": 32}, "shows_crystalline_order": false, "formation_energy_ev_per_atom": 0.031, "r2scan_gap_ev": 0.886, "r2scan_gap_without_tail_states_ev": 1.221, "hse06_gap_ev": 1.136, "hse06_gap_without_tail_states_ev": 1.524, "relaxation": {"converged": true, "steps": 15, "energy_change_ev": -2.193, "largest_force_left_ev_per_angstrom": 0.039}, "structure_from_the_learned_potential": {"cubic_cell_side_angstrom": 13.539, "positions_angstrom": {"As": [[0.468, 13.359, 0.309], [6.126, 13.028, 9.03], [0.278, 0.272, 2.734], [2.758, 5.957, 7.798], [7.985, 9.459, 3.478], [8.759, 2.308, 0.328], [5.655, 4.528, 11.733], [6.874, 11.697, 3.073], [4.687, 11.118, 4.076], [7.443, 1.111, 10.411], [3.125, 4.776, 11.87], [5.533, 6.2, 6.135], [5.238, 3.003, 8.079], [0.467, 2.241, 13.203], [8.069, 10.36, 13.225], [2.756, 0.992, 2.565], [5.609, 6.484, 10.136], [5.811, 8.375, 2.222], [7.548, 8.135, 12.279], [11.583, 13.17, 13.167], [2.021, 3.055, 10.449], [0.24, 4.255, 5.54], [9.805, 10.06, 5.282], [9.584, 10.069, 1.643]], "Sb": [[1.636, 5.03, 2.696], [9.878, 6.31, 6.32], [9.367, 2.059, 8.327], [8.76, 8.79, 7.45], [10.448, 12.788, 8.741], [0.101, 6.276, 7.365], [11.008, 7.834, 1.192], [3.649, 10.185, 8.6], [4.229, 1.834, 4.697], [4.533, 2.356, 0.84], [1.837, 8.279, 0.49], [12.804, 7.416, 11.036]], "Si": [[0.036, 10.681, 7.946], [9.937, 2.377, 4.532], [2.966, 3.662, 8.314], [12.124, 1.576, 11.881], [5.534, 2.563, 10.386], [10.672, 1.164, 1.229], [6.146, 10.47, 1.124], [3.223, 6.381, 10.101], [6.164, 5.201, 8.217], [3.24, 12.17, 2.502]], "Te": [[7.881, 1.988, 5.932], [4.354, 4.855, 2.13], [10.035, 7.096, 12.077], [12.36, 3.037, 1.663], [8.627, 5.095, 8.796], [11.475, 8.208, 4.5], [3.604, 1.065, 11.062], [7.254, 6.666, 0.86], [12.896, 1.003, 9.594], [7.729, 5.785, 4.58], [7.947, 11.969, 7.373], [9.91, 4.373, 2.975], [0.982, 11.307, 3.269], [2.364, 8.649, 10.702], [6.053, 8.731, 6.535], [10.266, 0.079, 3.461], [3.969, 11.41, 0.179], [6.427, 1.585, 2.797], [5.862, 10.938, 10.536], [4.268, 12.873, 5.97], [1.641, 2.289, 6.635], [11.748, 9.391, 9.142], [0.613, 5.76, 0.034], [12.586, 4.927, 9.579], [11.6, 2.876, 6.364], [12.919, 9.622, 0.035], [1.6, 12.059, 9.381], [7.495, 0.207, 12.92], [10.209, 3.2, 11.779], [1.606, 9.313, 6.54], [1.739, 7.786, 3.299], [12.146, 12.243, 6.511]]}}, "structure_relaxed_by_dft": {"cubic_cell_side_angstrom": 13.539, "positions_angstrom": {"As": [[0.285, 13.047, 0.409], [6.169, 13.063, 9.015], [0.091, 0.168, 2.83], [2.832, 5.917, 7.661], [7.956, 9.297, 3.557], [8.957, 2.621, 0.142], [5.788, 4.575, 11.455], [6.848, 11.576, 3.331], [4.647, 10.847, 4.168], [7.604, 1.139, 10.325], [3.292, 4.809, 11.731], [5.823, 6.431, 5.909], [5.287, 3.0, 7.876], [0.705, 1.815, 13.073], [8.187, 10.507, 13.358], [2.615, 0.76, 2.835], [5.755, 6.503, 9.853], [5.935, 8.479, 2.28], [7.739, 8.398, 12.126], [11.458, 13.077, 13.075], [2.129, 3.085, 10.394], [0.345, 3.98, 5.214], [9.884, 10.145, 5.468], [9.566, 10.082, 1.814]], "Sb": [[1.622, 4.926, 2.977], [10.053, 6.349, 6.303], [9.055, 2.158, 7.817], [9.099, 8.783, 7.663], [10.315, 12.848, 8.861], [0.23, 6.143, 6.974], [11.043, 7.859, 1.502], [3.429, 10.14, 8.73], [4.366, 1.472, 4.867], [4.041, 2.314, 1.088], [1.705, 8.109, 0.709], [12.648, 7.528, 11.123]], "Si": [[13.34, 10.974, 8.34], [9.905, 2.474, 4.301], [3.007, 3.623, 8.208], [12.298, 1.356, 11.778], [5.703, 2.572, 10.167], [10.747, 1.271, 0.976], [6.235, 10.576, 1.23], [3.372, 6.399, 9.945], [6.228, 5.199, 7.923], [3.226, 11.984, 2.646]], "Te": [[7.617, 2.407, 5.433], [4.383, 4.426, 2.969], [9.983, 6.935, 12.335], [12.706, 2.888, 1.429], [8.693, 4.978, 8.591], [11.607, 8.473, 4.558], [3.795, 1.168, 11.025], [6.556, 6.867, 0.384], [12.867, 1.064, 9.394], [7.987, 6.013, 4.429], [7.967, 12.136, 7.296], [10.364, 4.426, 2.841], [1.007, 11.243, 3.565], [2.445, 8.539, 10.875], [6.352, 8.759, 6.93], [10.06, 0.189, 3.14], [4.016, 11.448, 0.278], [6.084, 0.967, 2.455], [5.722, 11.038, 10.554], [4.246, 12.482, 6.136], [1.69, 2.188, 6.519], [11.516, 10.435, 10.02], [0.245, 5.885, 13.214], [12.662, 5.162, 9.403], [11.432, 2.504, 6.323], [12.91, 9.644, 0.319], [1.67, 12.333, 9.375], [7.352, 0.609, 12.876], [10.467, 3.127, 11.589], [1.035, 9.249, 7.086], [1.528, 7.665, 3.539], [11.889, 12.176, 6.598]]}}, "run_times": ["a learned potential's quench at 0.5 K/ps in LAMMPS, 4 melts to a run, 4 runs (400 atoms): 4,798 to 4,850 s each on 4 vCPUs (AMD EPYC).", "a learned potential's quench of 6 small cells in LAMMPS (78 atoms): 262 s on 4 vCPUs (AMD EPYC).", "r²SCAN-D3 relaxation, 6 runs (78 to 83 atoms): 118 to 319 s each on 16 vCPUs (AMD EPYC).", "r²SCAN-D3 single point, 6 runs (78 to 83 atoms): 8 to 22 s each on 16 vCPUs (AMD EPYC, Intel Xeon).", "HSE06 single point, 6 runs (78 to 83 atoms): 31 to 44 s each on 16 vCPUs (AMD EPYC)."]}